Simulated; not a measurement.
{"reaction": "WF5(OSiMe3) → WF5 + OSiMe3", "what": "Loss of OSiMe3 from pentafluoro(trimethylsiloxo)tungsten as a radical, in the gas", "ligands": {"OSiMe3": "trimethylsiloxo"}, "about": "Each species is calculated as one uncharged molecule in vacuum, in its lowest form found, whatever its form in a real solid, liquid or vapour. Molecules are chosen to fill series, and some have never been made.", "series": ["Loss of X from WF5X as a radical, in the gas"], "method": {"program": "The DFT code, in Gaussian basis sets, with all electrons and scalar relativity (X2C).", "structures": "Shapes, conformers and spins were searched with the learned potential OrbMol-v2. The lowest few of each spin were then relaxed in PBE0-D3(BJ), which also gave the harmonic vibrations. That used x2c-TZVPPall on C and H, and the energies' basis on other atoms.", "energies": "Single points on those structures, each with a search for lower electronic states, in x2c-TZVPPall (quadruple zeta from K on) with added diffuse functions, and with no counterpoise correction. Open shells are unrestricted, and so is a singlet where that lowers it. Each species has the spin that is lowest in ωB97M-V, which is the main method. ωB97M(2) is a double hybrid. Its second-order term can fail badly for a partly filled d shell, above all in the first row.", "CCSD(T)": "On restricted Hartree–Fock orbitals, in x2c-TZVPPall, plus MP2's change on going to x2c-QZVPPall with added diffuse functions. Hf to Hg instead have cc-pwCVTZ-PP and cc-pwCVQZ-PP, with core potentials. The valence is correlated, with any shells just under it, and the rest is frozen. It isn't extrapolated to a complete basis.", "thermal_terms": "An ideal gas at 1 bar, of rigid rotors with PBE0-D3(BJ)'s unscaled harmonic vibrations. The entropy of modes under about 100 cm⁻¹ is damped by Grimme's formula. Only one conformer counts, so entropies and free energies of floppy molecules are rough. All the methods share these terms, and the spin–orbit shift.", "charges_and_bond_orders": "Intrinsic charges and spin populations come from the DFT code's own form of intrinsic atomic orbitals, and bond orders are Wiberg–Mayer indices in similar orbitals.", "spin_orbit_coupling": "Its shift is that of self-consistent two-component PBE0, in a triple-zeta basis with spin–orbit core potentials on heavy atoms. A light degenerate radical has its first-order lowering instead, and a free F, Cl or Br atom has its hydride's shift plus that lowering (an atom's from the DFT code's built-in PBE atom)."}, "check_against_measurements": "This reaction counts as unchecked, as the check had too few cases like it. On 30 measured transition metals' bond enthalpies (nearly all to F, Cl or methyl, and none of them to Zr or Hf), ωB97M-V is off by a mean of 18 kJ/mol (4.8%), and passes the marks that were set beforehand.", "check_of_the_search": "Of 139 random reactions that were searched again, with 2.5 times the effort and other random starts, 0 of 263 species and 2 of 32 saddles came out over 4 kJ/mol lower. The largest fall in a barrier was 41 kJ/mol (13%). The reaction enthalpies moved by a mean of 0.1 kJ/mol (0.04%). That leaves out 1 whose repeat hadn't ended.", "doubts": ["Some of these results are doubtful; see the notes after them."], "products_less_reactants": {"enthalpy_at_298_K_kJ_per_mol": {"ωB97M-V": 436.8, "PBE0-D3(BJ)": 443.5, "r²SCAN-D4": 466.3, "ωB97M(2)": 460.7, "CCSD(T)": 466.2}, "agreement": "The 5 values agree on its sign. They span 29 kJ/mol, or 7% of ωB97M-V's.", "its_parts_kJ_per_mol": {"ωB97M-V electronic energy": 454.9, "spin–orbit shift": -8.8, "PBE0-D3(BJ) zero-point energy": -11.5, "heating to 298 K": 2.2}, "PBE0-D3(BJ)_entropy_at_298_K_J_per_mol_K": 191, "ωB97M-V_Gibbs_energy_at_1_bar_kJ_per_mol": {"298 K": 380, "500 K": 339, "700 K": 300}, "D3(BJ)_dispersion's_part_of_PBE0's_value_kJ_per_mol": 14.0}, "the_broken_bond_in_PBE0-D3(BJ)": {"ligand": "OSiMe3", "distances_Å": {"W–O": 1.807}, "bond_order": 1.14, "relaxed_force_constant_N_per_m": 581, "ligand's_intrinsic_charge_e": -0.14, "ligand's_Bader_charge_e": -0.38, "electronic_energy_to_part_the_unrelaxed_fragments_kJ_per_mol": 572, "their_relaxation_afterwards_kJ_per_mol": {"the rest": -105, "the ligand": -6}}, "ceilings_on_the_rate": {"method": "A rough ceiling, as no path was searched: the equilibrium constant, times the rate at which the two products would rejoin if every collision of hard spheres 5 Å across did so, and at most kT/h. A barrier to rejoining, a change of spin or the need to line up makes the real rate lower, perhaps by powers of ten. It's the forward rate alone, in the high-pressure limit, so a small molecule at a reactor's pressure can be far slower, and a surface far faster. The rates aren't checked against measurements, and an error of 10 kJ/mol changes one 8-fold at 300 °C. The methods share their entropies, whose error can be tenfold too, and isn't in the spread.", "200 °C": {"log10_of_the_rate_per_s": {"ωB97M-V": -28.4, "PBE0-D3(BJ)": -29.1, "r²SCAN-D4": -31.6, "ωB97M(2)": -31.0, "CCSD(T)": -31.6}, "spread_across_methods_in_powers_of_ten": 3.3, "in_ωB97M-V": {"set_by": "the products' parting", "ΔH_kJ_per_mol": 435, "log10_of_the_prefactor_of_exp(−ΔH/RT)_per_s": 19.7}}, "300 °C": {"log10_of_the_rate_per_s": {"ωB97M-V": -20.0, "PBE0-D3(BJ)": -20.6, "r²SCAN-D4": -22.7, "ωB97M(2)": -22.2, "CCSD(T)": -22.7}, "spread_across_methods_in_powers_of_ten": 2.7, "in_ωB97M-V": {"set_by": "the products' parting", "ΔH_kJ_per_mol": 434, "log10_of_the_prefactor_of_exp(−ΔH/RT)_per_s": 19.6}}, "400 °C": {"log10_of_the_rate_per_s": {"ωB97M-V": -14.1, "PBE0-D3(BJ)": -14.6, "r²SCAN-D4": -16.4, "ωB97M(2)": -15.9, "CCSD(T)": -16.4}, "spread_across_methods_in_powers_of_ten": 2.3, "in_ωB97M-V": {"set_by": "the products' parting", "ΔH_kJ_per_mol": 433, "log10_of_the_prefactor_of_exp(−ΔH/RT)_per_s": 19.5}}}, "species": [{"species": "WF5(OSiMe3)", "name": "pentafluoro(trimethylsiloxo)tungsten", "formula": "C3H9F5OSiW", "spin": "singlet", "starts_relaxed": {"by the learned potential": 32, "by DFT, until clearly higher": 3}, "in_PBE0-D3(BJ)": {"bonds_to_the_centre": [{"ligand": "F", "count": 5, "distances_Å": {"W–F": 1.848}, "bond_order": 0.77, "relaxed_force_constant_N_per_m": 460, "ligand's_intrinsic_charge_e": -0.45}, {"ligand": "OSiMe3", "count": 1, "distances_Å": {"W–O": 1.807}, "bond_order": 1.14, "relaxed_force_constant_N_per_m": 581, "ligand's_intrinsic_charge_e": -0.14}], "angles_degrees": {"F–W–F": [88, 90, 176], "F–W–O": [92, 180]}, "centre's_charge_e": {"intrinsic": 2.39, "Bader": 3.51}, "dipole_moment_D": 5.76, "highest_filled_level_eV": -9.23, "orbital_gap_eV": 5.76, "zero_point_energy_kJ_per_mol": 334.8, "entropy_at_298_K_J_per_mol_K": 549, "strongest_harmonic_infrared_bands_[cm⁻¹,km/mol]": [[658, 110], [683, 469], [721, 323], [870, 391], [1014, 710]], "atoms_Å": "W 0.000 0.000 0.000; F -1.427 -0.938 0.704; F -1.229 1.205 -0.695; F 1.335 1.030 -0.755; F 0.061 1.045 1.522; F -0.151 -0.953 -1.576; C 3.624 -1.308 2.117; Si 2.290 -2.309 1.304; C 2.897 -3.280 -0.156; C 1.317 -3.335 2.504; O 1.192 -1.179 0.675; H 3.214 -0.686 2.914; H 4.381 -1.963 2.555; H 4.118 -0.656 1.395; H 3.397 -2.631 -0.877; H 2.071 -3.781 -0.664; H 3.611 -4.043 0.164; H 0.486 -3.838 2.006; H 1.953 -4.100 2.956; H 0.910 -2.717 3.307"}}, {"species": "WF5", "name": "tungsten pentafluoride", "formula": "F5W", "spin": "doublet", "⟨S²⟩_in_ωB97M-V": 0.752, "starts_relaxed": {"by the learned potential": 16, "by DFT, until clearly higher": 5}, "in_PBE0-D3(BJ)": {"bonds_to_the_centre": [{"ligand": "F", "count": 2, "distances_Å": {"W–F": 1.826}, "bond_order": 0.88, "relaxed_force_constant_N_per_m": 272, "ligand's_intrinsic_charge_e": -0.42}, {"ligand": "F", "count": 2, "distances_Å": {"W–F": 1.882}, "bond_order": 0.73, "relaxed_force_constant_N_per_m": 450, "ligand's_intrinsic_charge_e": -0.5}, {"ligand": "F", "count": 1, "distances_Å": {"W–F": 1.805}, "bond_order": 0.89, "relaxed_force_constant_N_per_m": 545, "ligand's_intrinsic_charge_e": -0.4}], "angles_degrees": {"F–W–F": [90, 109, 125, 126, 179]}, "centre's_charge_e": {"intrinsic": 2.25, "Bader": 3.08}, "centre's_intrinsic_spin_population": 0.84, "dipole_moment_D": 0.73, "highest_filled_level_eV": -6.92, "orbital_gap_eV": 3.11, "zero_point_energy_kJ_per_mol": 27.9, "entropy_at_298_K_J_per_mol_K": 373, "strongest_harmonic_infrared_bands_[cm⁻¹,km/mol]": [[194, 22], [647, 177], [663, 285], [748, 157], [760, 21]], "atoms_Å": "W 0.000 0.000 0.000; F -0.777 -0.632 -1.526; F -0.736 -1.440 0.963; F 1.660 -0.736 0.181; F 0.746 1.425 -0.978; F -0.762 1.170 1.144"}}, {"species": "OSiMe3", "name": "trimethylsiloxyl radical", "formula": "C3H9OSi", "smiles": "C[Si](C)(C)[O]", "spin": "doublet", "⟨S²⟩_in_ωB97M-V": 0.754}], "notes_on_the_results": {"doubts": ["ωB97M-V's reaction energy is 29 kJ/mol below CCSD(T)'s 484 (both electronic), so the main value is unsure."]}, "run_times": ["search over shapes, conformers and spins, with the learned potential OrbMol-v2, 3 runs (6 to 20 atoms): 21 to 113 s each on 4 vCPUs (AMD EPYC, Intel Xeon).", "PBE0-D3(BJ) relaxations and vibrations, in the DFT code (20 atoms): 1,341 s on 16 vCPUs (AMD EPYC).", "single points in four functionals, with PBE0's charges and bond orders, in the DFT code (20 atoms): 218 s on 16 vCPUs (AMD EPYC).", "PBE0-D3(BJ) relaxations and vibrations, in the DFT code, 2 runs (6 to 14 atoms): 65 to 1,628 s each on 4 vCPUs (AMD EPYC).", "single points in four functionals, with PBE0's charges and bond orders, in the DFT code, 2 runs (6 to 14 atoms): 90 to 118 s each on 4 vCPUs (AMD EPYC).", "PBE0 single points without and with spin–orbit coupling, in the DFT code (20 atoms): 27 s on 8 vCPUs (AMD EPYC).", "CCSD(T) in a triple-zeta basis, and MP2 in a quadruple-zeta one, in the DFT code (20 atoms): 35 s on one H200.", "PBE0 single points without and with spin–orbit coupling, in the DFT code, 2 runs (6 to 14 atoms): 35 to 49 s each on 4 vCPUs (AMD EPYC).", "CCSD(T) in a triple-zeta basis, and MP2 in a quadruple-zeta one, in the DFT code, 2 runs (6 to 14 atoms): 172 to 285 s each on 16 vCPUs (AMD EPYC).", "PBE0-D3(BJ) single points of the two unrelaxed fragments, in the DFT code (6 atoms): 37 s on 8 vCPUs (AMD EPYC)."]}